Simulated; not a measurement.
{"formula": "Ca4Nb2O9", "space_group": "P2_1/c", "property": "point defect", "of": {"defect": "Li on Ca's site", "site": ["Ca", "4e", 0.3776, 0.0165, 0.0738]}, "method": {"name": "r²SCAN supercell at one k-point, searched from several starting structures in PBEsol, corrected for its size, and set against HSE06's band edges", "program": "VASP 6.6.1, with our DFT code for the band edges and the permittivity, and pydefect 0.10.1 for the correction", "known_error": "Twenty-four acceptors' levels were 0.26 eV from measured ones on average, and mostly too deep, and localised holes were up to 0.8 eV too deep; formation energies were 0.5 eV off for Schottky and Frenkel pairs, nearly all in halides, and a like calculation of neutral oxygen vacancies was 0.8 eV off."}, "notes": ["Only the nearest neighbours are listed, so longer bonds may be left out. In such a compound of Nb, HSE06's gap may be too wide as well as too narrow, and the levels' depths err with it. The edges' error also passes into the formation energies of charged states, and of those with a shallow or localised carrier.", "The remaining notes are on the crystal's structure and ground state.", "In a wide-gap oxide of Ti, V, Nb, Ta, Mo or W, the gap in r²SCAN is typically 0 to 15% below the measured edge of absorption, by our tests."], "caution": "Some of these results are doubtful; see the notes after them.", "structure": {"cell": {"a": 9.82, "b": 5.522, "c": 17.049, "beta": 123.98}, "sites": [["Ca", "2a", 0, 0, 0], ["Ca", "2d", 0.5, 0, 0.5], ["Ca", "4e", 0.0449, 0.0204, 0.3917], ["Ca", "4e", 0.2865, 0.5022, 0.7705], ["Ca", "4e", 0.3776, 0.0165, 0.0738], ["Nb", "4e", 0.1768, 0.5103, 0.3371], ["Nb", "4e", 0.3301, 0.5082, 0.1621], ["O", "4e", 0.0474, 0.7005, 0.7502], ["O", "4e", 0.1244, 0.616, 0.4246], ["O", "4e", 0.1714, 0.1699, 0.5515], ["O", "4e", 0.1995, 0.7019, 0.6291], ["O", "4e", 0.2232, 0.0926, 0.7342], ["O", "4e", 0.2636, 0.2096, 0.4026], ["O", "4e", 0.3798, 0.6778, 0.3989], ["O", "4e", 0.4435, 0.6183, 0.1066], ["O", "4e", 0.479, 0.2133, 0.2175]], "relaxed_in": "r²SCAN", "starting_structure": "a calculated one from the Materials Project"}, "values": {"host_band_gap_eV": 4.95, "stable_charges": null, "transition_levels": [{"charges": "+2/+1", "above_valence_band_eV": null, "below_conduction_band_eV": null}, {"charges": "+1/0", "above_valence_band_eV": null, "below_conduction_band_eV": null}, {"charges": "0/-1", "above_valence_band_eV": null, "below_conduction_band_eV": null}], "formation_energy_with_fermi_level_at_valence_band_top_eV": {"+2": 0.07, "+1": null, "0": null, "-1": 2.65}, "formation_energy_with_fermi_level_in_mid_gap_eV": 0.18, "growth_for_these_energies": {"favours_the_defect": "most", "chemical_potentials_from_elements_at_0_K_eV": {"Li": -2.83, "Ca": -5.62}, "in_equilibrium_with": ["O₂ gas at 1000 K and 1 bar", "solid Ca₂Nb₂O₇ from the Materials Project", "solid Li₃NbO₄ from the Materials Project"]}, "unpaired_electrons": {"+2": 1, "+1": 0, "0": 1, "-1": 0}}, "ground_state": {"method": "r²SCAN", "program": "our DFT code", "energy_above_hull_meV_per_atom": 0, "magnetic_order": "none"}, "notes_on_the_results": {"notes": ["Charges from +3 to −1 were calculated, in a supercell of 120 atoms whose images lie 11.0 Å apart. There, at one mean-value k-point, away from Γ, VASP relaxed 14 defect structures with PBEsol, and then, with r²SCAN, the best at each charge that the defect held. A relaxation stops, often at its first step in the second functional, once it is predicted to gain under 4 meV more in the first or 8 meV in the second, and that gain is counted. One that runs out of steps may have up to 50 meV left. The size correction (after Kumagai and Oba) uses a static permittivity of 21 to 51 by axis. Of three sites it is on the one that is lowest at a charge of −1, by 0.22 and 0.64 eV in PBEsol. Its other charges were started only there, and on another site its levels may differ. Of the five sites that Ca has, only three were calculated.", "Aligned by the mean electrostatic potential, HSE06's valence-band top lies 0.73 eV below r²SCAN's, and its conduction-band bottom 0.36 eV above r²SCAN's, whose gap is 3.86 eV with the supercell's settings. Unless it is said below, a deep level stays put while those edges move, so its depth changes by that edge's shift.", "The charges' crossing (+2/−1) lies 0.86 eV above the valence-band top.", "At a charge of −1, it has 3 O at 1.91 to 1.96 Å, where Ca had 6 O at 2.27 to 2.69 Å (of which 3 O are now 3.28 to 3.58 Å away), and lies 1.0 Å off the site. At a charge of +2, with one unpaired electron and 71% of the atoms' spin on three O, it has 4 O at 1.86 to 2.09 Å, where Ca had 6 O at 2.27 to 2.69 Å (of which 2 O are now 3.13 to 3.51 Å away), and lies 0.8 Å off the site, and one O atom has moved 1.3 Å towards the defect's site. At a charge of 0 the defect has the localised hole. 67% of its orbital is on one O, with 20% on another O nearby. The first O's bond to Nb, of 1.91 Å, lengthens by 0.20 Å, its bond to Li, of 1.94 Å, shortens by 0.01 Å, and its 2 bonds to Ca, of 2.28 to 2.39 Å, lengthen by between 0.01 and 0.09 Å.", "At a charge of +1 it or the atoms near it can rearrange, but the best such structure that was found misses being stable by 0.13 eV where it comes nearest: it has 4 O at 1.89 to 2.33 Å, where Ca had 6 O at 2.27 to 2.69 Å (of which 2 O are now 3.08 to 3.52 Å away), and lies 0.7 Å off the site, and 2 O atoms have moved 0.8 Å towards the defect's site.", "The following capture's numbers are only for information, and aren't settled, since the energy of one of its two charges isn't. At a charge of 0 the defect can capture an electron from the conduction-band bottom, which frees 3.78 eV. The atoms then move, by 3.5 amu^½ Å in mass-weighted distance, and give 1.49 eV to phonons, so the emission peaks at 2.30 eV. Of that relaxation, 0.32 eV is the correction for the cell's size, mostly for the ions' polarisation beyond it. The motion and its forces are only those within the cell. By the forces that set off that motion, the phonons' mean energy is 55 meV, and so the Huang–Rhys factor is 27. That makes the band 0.67 eV wide at half its height in the cold, and 0.76 eV at 300 K. The two states' parabolas cross 0.89 eV up, which is the classical barrier to capture without light. Any error in HSE06's gap passes into these energies.", "The closed shell at a charge of +1 came out unstable beside a stable open one, from whose structure it wasn't started. So a lower form or spin of it may have been missed, and its energy and levels aren't settled. A hole traps itself beside it by 1.16 eV, and in the perfect crystal by 1.05 eV, so the defect hardly binds it, and the energy and levels at a charge of 0 aren't counted.", "These numbers aren't settled, and are only for information. The charges that came out stable are +2, 0 and −1. With the Fermi level at the valence-band top, the formation energy came out at 0.91 eV at a charge of +1 and 1.49 eV at 0. A localised carrier's energy is from an orbital of the distorted cell without it, and moves with its band edge from r²SCAN to HSE06. Counted from the valence-band top, the runs put the level (+2/0) at 0.71 eV and the level (0/−1) at 1.16 eV.", "O₂ is taken as no richer than at 1000 K and 1 bar, and all else is at 0 K. With the Fermi level less than 2.29 eV below the conduction-band bottom its energy is below zero, so it would form until it had pushed the Fermi level back."]}, "run_times": {"this_property": ["Our DFT code, r²SCAN single point (60 atoms, 16 k-points): 16 s on 16 vCPUs (AMD EPYC).", "Our DFT code, HSE06 single point with band energies (60 atoms, 8 k-points, bands at 4 k-points): 5.8 min on 32 vCPUs (AMD EPYC).", "Our DFT code, r²SCAN single point with band energies (60 atoms, 30 k-points, bands at 4 k-points): 19 s on 16 vCPUs (AMD EPYC).", "Our DFT code, r²SCAN DFPT Γ-point phonons, permittivity and Born charges with their ground state (60 atoms, 16 k-points, further k-points of its own for the field's response): 6.7 min on 16 vCPUs (AMD EPYC).", "pydefect, finite-size charge corrections, 25 runs: 2 to 5 s each on 4 vCPUs, summing to 80 s.", "Its runs, timed or not, include those on the perfect crystal, and any on an element, but not those behind its hull of competing phases."]}}